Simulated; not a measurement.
{"step": "Pt(CH2CHCH2)* → Pt(CH2CHCH)* + H*", "face": "Pt(111)", "about": "Part of a network of reactions for the thermal atomic layer deposition of Pt on itself. The slab was cut from the crystal at rev-vdW-DF2's lattice (a = 3.954 Å), and is 6.8 Å thick, with its lowest 50% of atoms held. In rev-vdW-DF2's tests of this slab with Cl, CO and an adatom, a finer k-mesh than the energies' moved an energy of adsorption by up to 0.02 eV (1.5%), a wider cell (where the site was the same) by 0.03 eV (1.7%), and more held layers by 0.04 eV (2.7%), where the percentages are of those energies' mean size.", "method": "Plane-wave PAW DFT in our DFT code. rev-vdW-DF2 made the structures and vibrations, from starts that learned potentials proposed, and r²SCAN+rVV10, optB88-vdW and RPBE are single points on those structures. optB88-vdW is close kin to rev-vdW-DF2, so their agreement shows little, and RPBE has no dispersion, so it binds large fragments too weakly. A star marks what is adsorbed. Each fragment is alone in its cell on a clean face, where a film that grows is crowded and rough. Energies are electronic, with no zero-point energy unless they say so. The slab is Pt76, with its lowest 38 atoms held, in a cell of 1.29 nm² by 25 Å, with a dipole correction. Its k-mesh is 2×2 shifted for structures and 3×3 shifted for energies, which are extrapolated from a Gaussian smearing of 0.2 eV. Each energy had a search for lower electronic states. rev-vdW-DF2's also tested for a magnet, and the other methods have spin only where it found one. Wavenumbers are with the slab held still, so by the reduced mass the stretch of a bond to one of its atoms is too low, by up to about half where that atom is much the lighter. Reactants and products are each at their lowest found, and apart, from runs that aren't among those timed here. Atoms count as bonded within 1.22 times the sum of their covalent radii plus 0.1 Å, and hollows of different stacking aren't told apart.", "search": "The learned potential PET-MAD began 18 scans and 40 guesses with the bonds half made, and refined the lowest, which it also tried at 24 other places. Another learned potential climbed from 32 copies of the lowest tops. DFT tried 2 of the lowest paths, and a lower one may exist. Moves between sites and conformers are taken to be faster than the step. One calculator jumped between all these structures, which is the likely cause of any warning on its trajectory's energy.", "known_errors": ["Against 15 barriers of small molecules on Ru, Rh, Ir and NiAl, derived from measurements (three are those of functionals that match molecular beams, one of them RPBE), the mean absolute error was 0.41 eV (46% of the mean size) in rev-vdW-DF2, 0.50 (55%) in r²SCAN+rVV10, 0.35 (39%) in optB88-vdW and 0.16 (18%) in RPBE. On average rev-vdW-DF2 put the 7 from the gas 0.56 eV (77%) too low, the 5 splittings on the surface 0.29 eV (31%) too low and the 3 recombinations 0.28 eV (22%) too high. In rev-vdW-DF2, 29 differences between them of over 0.2 eV (0.87 on average) were 58% off, and 86% had the right sign. So rev-vdW-DF2 missed our pass mark (0.2 eV and 25%, with differences under 50% off and 85% right in sign). RPBE met it. Trends between faces are barely tested. No measured case had a halogen, a precursor or a large ligand, or was on Mo or a silicide.", "In all 26 whole reactions that were checked against tabulated enthalpies (of metal halides, carbonyls and RuO₄), all four methods put the way from the gaseous precursor to the film too far uphill, by a mean 1.6 to 1.9 eV a molecule (47% to 57% of the mean size). Their spread doesn't show this error, and how it's shared among the steps is unknown.", "A random 162 steps were searched again on PET-MAD alone, about three times as hard and from another seed. In rev-vdW-DF2 its top was over 0.1 eV lower (about 14% of a typical barrier) in 24, and that much higher in 11. Only 10 of the lower ones were converged saddles that lead to the products, and those were at most 0.5 eV lower.", "As a test of the program alone, VASP made r²SCAN+rVV10 single points on the same structures for 1099 steps of smaller fragments without spin. Its barriers differed from our DFT code's by a mean 0.004 eV (0.6% of their mean size), and by at most 0.03."], "outcome": "The top is a saddle that was converged on DFT's forces, with a negative curvature along its mode. DFT relaxations from its two sides gave the structures before and after it. Those could stop at 0.05 eV/Å, so either may be a shelf and no true minimum.", "top_above_the_reactants_eV": {"rev-vdW-DF2": 0.68, "r²SCAN+rVV10": 0.65, "optB88-vdW": 0.78, "RPBE": 0.97, "range": "0.32 eV, 42% of their mean size (0.13 eV without RPBE)"}, "reaction_energy_eV": {"rev-vdW-DF2": 0.24, "r²SCAN+rVV10": 0.1, "optB88-vdW": 0.35, "RPBE": 0.58, "range": "0.48 eV, 151% of their mean size (0.25 eV without RPBE)", "signs": "agree"}, "rates": {"about": "By transition-state theory, at kT/h over the highest in free energy of the top and the two sides, with no tunnelling, diffusion or count of equivalent paths. Where two fragments meet, a constant is per site, and is to be multiplied by both coverages. The adsorbate's atoms vibrate harmonically on a rigid slab, with imaginary modes and those under 50 cm⁻¹ raised to that, which understates the entropy of what is loosely bound.", "°C": [200, 300, 400], "forward": {"rev-vdW-DF2_zero_point_change_to_the_top_eV": -0.14, "rev-vdW-DF2_prefactor_over_the_top_at_300_°C_per_s": "3.8e+12", "log10_rate_constant_per_s": {"rev-vdW-DF2": [6.7, 7.8, 8.6], "r²SCAN+rVV10": [7.1, 8.1, 8.8], "optB88-vdW": [5.8, 7.0, 7.9], "RPBE": [3.7, 5.3, 6.4], "range": [3.4, 2.8, 2.4], "range_without_RPBE": [1.3, 1.1, 0.9]}}, "backward": {"rev-vdW-DF2_zero_point_change_to_the_top_eV": 0.02, "rev-vdW-DF2_prefactor_over_the_top_at_300_°C_per_s": "7.3e+12", "log10_rate_constant_per_s": {"rev-vdW-DF2": [7.8, 8.7, 9.4], "r²SCAN+rVV10": [6.7, 7.8, 8.6], "optB88-vdW": [8.1, 9.0, 9.6], "RPBE": [8.4, 9.2, 9.8], "range": [1.7, 1.4, 1.2], "range_without_RPBE": [1.4, 1.2, 1.0]}}}, "in_rev-vdW-DF2": {"apart": {"Pt(CH2CHCH2)*": "Pt to 3 Pt; C to 1 Pt", "Pt(CH2CHCH)*": "Pt to 3 Pt; C to 1 Pt (×3)", "H*": "H to 3 Pt"}, "along_the_path": {"before": {"eV_against_the_top_on_the_structures_mesh": -0.44, "parting_C7–H9_Å": 1.11, "bonded": "Pt to 3 Pt; C to 1 Pt (×2)"}, "top": {"eV_against_the_top_on_the_structures_mesh": 0.0, "parting_C7–H9_Å": 1.49, "bonded": "Pt to 3 Pt; C to 1 Pt (×3)"}, "after": {"eV_against_the_top_on_the_structures_mesh": -0.4, "parting_C7–H9_Å": 2.55, "bonded": "Pt to 3 Pt; C to 1 Pt (×3)"}}, "at_the_top": {"bonds_to_the_slab_Å": {"Pt1–Pt(s)": [2.59, 2.65, 2.67], "C2–Pt(s)": [2.1], "C5–Pt(s)": [2.22], "C7–Pt(s)": [2.38]}, "own_bonds_Å": {"C2–H3": 1.1, "C2–H4": 1.1, "C2–C5": 1.48, "C5–H6": 1.1, "Pt1–C7": 2.02, "C5–C7": 1.43, "C7–H8": 1.1, "Pt1–H9": 1.66}, "bader_charge_e": 0.14, "bader_charges_e": {"Pt1": 0.07, "C2": -0.05, "H3": 0.05, "H4": 0.05, "C5": -0.04, "H6": 0.07, "C7": -0.11, "H8": 0.09, "H9": 0.02}, "work_function_eV": {"clean": 5.95, "with_it": 5.2}, "d_band_centre_of_the_bonded_atoms_when_clean_eV": -2.18, "largest_move_of_a_slab_atom_Å": 0.21, "wavenumbers_cm-1": "694i 68 81 124 151 195 263 388 435 515 564 610 750 849 903 962 1033 1074 1167 1245 1358 1404 1849 2965 3007 3037 3044", "structure_Å": "Pt1 0.00 0.00 1.97; C2 -3.08 1.87 2.19; H3 -3.95 2.33 2.67; H4 -2.13 2.32 2.52; C5 -3.09 0.40 2.26; H6 -4.03 -0.06 2.60; C7 -1.93 -0.43 2.38; H8 -2.10 -1.46 2.72; H9 -0.94 0.16 3.32; Pt(s) -0.34 -1.67 -0.06; Pt(s) -0.68 1.41 -0.10; Pt(s) 1.89 0.14 0.09; Pt(s) -3.25 2.38 0.16; Pt(s) -2.91 -0.41 0.20"}}, "run_times": ["a search for a fragment's poses with the learned potential PET-MAD (85 atoms): 400 s on 16 vCPUs (AMD EPYC).", "a search for a step's saddles with the learned potential PET-MAD (85 atoms): 591 s on 16 vCPUs (Intel Xeon).", "rev-vdW-DF2 search for a saddle and its ends in our DFT code, with the learned potential PET-MAD choosing the steps (85 atoms): 1,482 s on 16 vCPUs (Intel Xeon).", "rev-vdW-DF2 relaxation of a slab in our DFT code (76 atoms): 85 s on 16 vCPUs (Intel Xeon).", "rev-vdW-DF2 single point on a slab in our DFT code, with a search for lower electronic states, 3 runs (76 to 85 atoms): 26 to 1,546 s each on 16 vCPUs (AMD EPYC, Intel Xeon).", "r²SCAN+rVV10 single point on a slab in our DFT code, with a search for lower electronic states, 2 runs (76 to 85 atoms): 201 to 323 s each on 16 vCPUs (AMD EPYC).", "optB88-vdW single point on a slab in our DFT code, with a search for lower electronic states, 2 runs (76 to 85 atoms): 106 to 174 s each on 16 vCPUs (AMD EPYC, Intel Xeon).", "RPBE single point on a slab in our DFT code, with a search for lower electronic states, 2 runs (76 to 85 atoms): 88 to 90 s each on 16 vCPUs (AMD EPYC, Intel Xeon).", "searches for saddles and their ends with a learned potential, and not DFT (85 atoms): 25 s on one shared H100.", "rev-vdW-DF2 force constants of an adsorbate by finite differences in our DFT code, 2 runs (85 atoms): 938 to 1,851 s each on 16 vCPUs (Intel Xeon)."]}